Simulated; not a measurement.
{"formula": "FeB", "space_group": "Pnma", "property": "surface energy and work function", "of": {"face": "(0 0 1)", "termination": "FeB, with FeB at 1.07 Å beneath it as cut"}, "method": {"name": "r²SCAN on a slab", "program": "dft", "known_error": "In our r²SCAN tests on four faces of Fe and Ni, work functions were 0.25 to 1.0 eV too low, and Fe's mean surface energy matched measurement; other magnets' are untested."}, "notes": ["The slab was started in the crystal's magnetic order, and no other was tried at the face.", "The surface stress is rough: in our test on one face of a metal, it went from 0.8 to 1.9 N/m with the mesh and the thickness.", "The moments are sizes, for each element's outermost atoms, however deep those lie. Each is within a sphere whose radius is about 0.4 of its atom's shortest bond, so a change in that bond at the face changes the value by that alone.", "The cut breaks 37.4 Fe–B (2.14 to 2.21 Å), 37.4 Fe–Fe (2.65 to 2.71 Å) and 12.5 B–B (1.77 Å) bonds per nm², for the two new faces together.", "The slab is bare and stoichiometric. A learned potential (PET-OMat) chose its cut and starting positions, from which r²SCAN relaxed it. A reconstruction may have been missed, and no other thickness was tried.", "The remaining notes are on the crystal's structure and ground state.", "A real form can lie above another if it is made at high pressure or temperature. DFT can also misrank two forms, as r²SCAN puts rutile above anatase, and hcp Co above bcc.", "r²SCAN puts the magnetic metals Cr, Fe and Co too low in energy beside many of their compounds, so one that has been made can seem unstable, most of all where that element is among its competing phases.", "r²SCAN can give a metal moments that are too large, or that the real one lacks, and can choose the wrong order."], "caution": "The crystal's structure or ground state is in some doubt; see the notes after the results.", "structure": {"cell": {"a": 5.488, "b": 2.926, "c": 4.05}, "sites": [["Fe", "4c", 0.1806, 0.25, 0.1207], ["B", "4c", 0.0357, 0.25, 0.6156]], "relaxed_in": "r²SCAN", "starting_structure": "a measured one from the Crystallography Open Database", "slab": {"atoms": 48, "thickness_A": 12.1, "surface_cell": {"a": 2.93, "b": 10.98, "gamma": 90.0}}}, "values": {"surface_energy_J_per_m2": 2.73, "work_function_eV": 4.64, "tensile_surface_stress_averaged_over_directions_N_per_m": 3.4, "outer_atoms_move_out_from_slab_middle_A": {"Fe": -0.07, "B": -0.14}, "moment_within_spheres_of_topmost_atoms_μB": {"Fe": 2.31}, "their_moment_within_spheres_in_the_crystal_μB": {"Fe": 1.9}}, "measured": ["Measured on FeB (Pnma): work function 3.6 eV."], "ground_state": {"method": "r²SCAN", "program": "dft", "energy_above_hull_meV_per_atom": 20, "magnetic_order": "antiferromagnetic"}, "notes_on_the_results": {"notes": ["The remaining notes are on the crystal's structure and ground state.", "The crystal lies 20 meV per atom above another structure of this formula, one from the Materials Project in space group Cmcm.", "In its magnetic order, a distortion strains the crystal by up to 0.3% and shifts atoms by up to 0.04 Å, which is averaged out in the structure that is given."]}, "run_times": {"this_property": ["The learned potential PET-OMat, first guess at the structure, which DFT may not use (16 atoms): 9 s on 4 vCPUs (Intel Xeon).", "The learned potential PET-OMat, screening and relaxations of candidate slabs, 4 runs: from 42 s (at most 96 atoms, 1 face) to 2.5 min (at most 147 atoms, 2 faces) on 16 vCPUs, summing to 6.1 min.", "r²SCAN relaxation in a fixed cell, 3 runs (spin-polarised, cell with vacuum): from 3.5 min (16 atoms, 117 k-points, 7 steps) to 59 min (96 atoms, 27 k-points, 4 steps) on 16 vCPUs (AMD EPYC), summing to 72 min.", "r²SCAN single point (96 atoms, 56 k-points, spin-polarised, cell with vacuum): 15 min on 32 vCPUs (AMD EPYC).", "r²SCAN single point, 5 runs (spin-polarised): from 2.4 min (16 atoms, 266 k-points, cell with vacuum) to 8.6 min (16 atoms, 1,848 k-points) on 16 vCPUs (AMD EPYC), summing to 20 min.", "Together these used 34 vCPU-hours.", "These runs were for 3 cuts of its faces together."]}}